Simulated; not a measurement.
{"formula": "Ba8HfTi7O24", "space_group": "I4mm", "property": "quasiparticle band gap", "method": {"name": "G₀W₀ from r²SCAN with the DFT code's correction for the incomplete basis, without phonons or spin–orbit coupling, but for the values that name the coupling", "program": "The DFT code, with the basis correction from", "known_error": "In our tests on 28 compounds of Ti, V or Cr, G₀W₀ from r²SCAN with the basis correction and the self-energy's diagonal alone missed 9 measured band gaps by 0.3 eV on average (by 6% in the median) and by 0.9 at worst, and was too wide in 7 and too narrow in 2. It lay from 0.27 eV below to 2.61 eV above the 19 measured optical gaps, which excitons can lower, and differed from them by 32% in the median. Spin–orbit coupling was included in 24 of those tests."}, "notes": ["Whether the gap is direct is left open, since the calculated cell is nearly 8 copies of a smaller one, whose bands it folds together.", "For the gap with spin–orbit coupling, each band edge is moved as the coupling moves it in r²SCAN.", "Excitons absorb light below this gap: by some tens of meV in a covalent semiconductor, by up to several tenths of an eV in an oxide, and by 1 to 4 eV where molecular ions or separate groups, such as NO₂⁻ or VO₄³⁻, hold them."], "structure": {"cell": {"a": 8.004, "c": 16.408}, "sites": [["Ba", "8c", 0.2456, 0.2456, 0], ["Ba", "8c", 0.2483, 0.2483, 0.2525], ["Hf", "2a", 0, 0, 0.6262], ["Ti", "2a", 0, 0, 0.1311], ["Ti", "2a", 0, 0, 0.3797], ["Ti", "2a", 0, 0, 0.877], ["Ti", "4b", 0, 0.5, 0.1319], ["Ti", "4b", 0, 0.5, 0.3809], ["O", "2a", 0, 0, 0.2435], ["O", "2a", 0, 0, 0.4927], ["O", "2a", 0, 0, 0.7496], ["O", "2a", 0, 0, 0.9913], ["O", "4b", 0, 0.5, 0.2432], ["O", "4b", 0, 0.5, 0.4914], ["O", "8d", 0.2488, 0, 0.3715], ["O", "8d", 0.2488, 0, 0.1221], ["O", "8d", 0.2513, 0, 0.8718], ["O", "8d", 0.2582, 0, 0.6202]], "relaxed_in": "r²SCAN", "starting_structure": "an ordered model of a disordered alloy, made by putting other elements into a structure from the Materials Project or the Crystallography Open Database and relaxing it with the learned potential PET-OMat"}, "values": {"band_gap_eV": 3.4, "gap_type": null, "least_direct_gap_eV": null, "numerical_error_eV": 0.25, "quasiparticle_weight_at_valence_top": 0.73, "quasiparticle_weight_at_conduction_bottom": 0.75, "gap_between_the_same_states_in_r²SCAN_eV": 2.29, "gap_between_the_same_states_with_bare_exchange_eV": 14.5, "band_gap_with_spin_orbit_eV": 3.4}, "ground_state": {"method": "r²SCAN", "program": "dft", "energy_above_hull_meV_per_atom": 6, "band_gap_eV": 2.25, "band_gap_with_spin_orbit_eV": 2.25, "magnetic_order": "none"}, "notes_on_the_results": {"notes": ["On 16 k-points, with the screening and the empty bands cut off at 100 eV, G₀W₀'s gap is an unconverged 3.45 eV between the final edge states. Extrapolating the mesh, from 8 and 16 points, changes that by 0.00 eV. The DFT code's own correction for the incomplete basis, taken from two further runs on that finer mesh, one without it and one with it and with the program's own choice of bands and screening cutoff, changes it by −0.05 eV. The numerical error is about ±0.25 eV, mostly from the basis. The basis's share of that error isn't measured for this crystal, but is taken as 40% of the correction, and at least 0.25 eV.", "The compact d levels of Ti converge very slowly with the basis in GW, so where they form a band edge, the gap rests on the DFT code's correction for that basis, and may be off by a few tenths of an eV. Its accuracy isn't established for Ti, where the error may be larger.", "Spin–orbit coupling changes r²SCAN's gap by under 0.02 eV.", "As is usual, this G₀W₀ takes only the self-energy's diagonal, and linearises the quasiparticle equation. The weights Z are from the runs without the basis correction.", "The DFT code gives the quasiparticle levels and their correction for the basis, and our own scripts extrapolate them in k-points and interpolate them onto a denser mesh of k-points."]}, "run_times": {"this_property": ["G₀W₀@r²SCAN quasiparticle energies with their ground state, 2 runs (40 atoms, 1,361 bands, 100 eV screening cutoff): 43 s (2×2×2 k-mesh) and 2.7 min (16 k-points) on 16 vCPUs (AMD EPYC).", "r²SCAN single point with band energies (40 atoms, 16 k-points, bands at 2 k-points): 24 s on 4 vCPUs (AMD EPYC).", "G₀W₀@r²SCAN quasiparticle energies without the basis correction, with their ground state (40 atoms, 16 k-points, 1,361 bands, 100 eV screening cutoff): 6.8 min on 4 vCPUs (Intel Xeon).", "G₀W₀@r²SCAN quasiparticle energies with the basis correction, with their ground state (40 atoms, 16 k-points, 915 bands, 100 eV screening cutoff): 7.8 min on 4 vCPUs (Intel Xeon).", "r²SCAN+SOC single point with band energies (40 atoms, 16 k-points, with a search for the band edges over many further k-points): 87 s on 16 vCPUs (AMD EPYC).", "Together these used 2.3 vCPU-hours."]}}